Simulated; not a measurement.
{"formula": "C16H26Cl2N4O4Pt", "space_group": "P-1", "property": "electric field gradients and quadrupole couplings", "method": {"name": "r²SCAN+rVV10", "program": "dft", "known_error": "In our tests on 74 crystals, 83 quadrupole couplings of various elements lay typically 10% from the measured ones, and within 25% four times in five, though small ones can be far off."}, "notes": ["The gradients are for atoms at rest. Vzz is the tensor's principal value of largest size. A coupling is the size of eQVzz/h, for the isotope's tabulated quadrupole moment Q (Stone, IAEA, INDC(NDS)-0833, 2021). A site's number counts its element's sites in the structure's order.", "Spin–orbit coupling is left out, which can move the gradients at and beside Pt. In our tests it moved some heavy elements' by next to nothing, and Bi's in Bi₂Se₃ by over half.", "Our tests had no ²H, and no ¹⁴N in a molecule. Where water or a CH₃, NH₃ or NH₄ group turns, a measured coupling is an average, and can be far smaller."], "caution": "Some of these results are doubtful; see the notes after them.", "structure": {"cell": {"a": 7.626, "b": 8.04, "c": 9.47, "alpha": 65.75, "beta": 86.67, "gamma": 65.4}, "sites": [["N", "2i", 0.012, 0.2666, 0.9135], ["N", "2i", 0.2856, 0.8062, 0.0646], ["H", "2i", -0.0029, 0.3947, 0.4043], ["H", "2i", 0.0486, 0.3579, 0.1639], ["H", "2i", 0.1744, 0.1492, 0.4477], ["H", "2i", 0.2353, 0.5072, 0.4361], ["H", "2i", 0.2861, 0.1387, 0.9526], ["H", "2i", 0.2584, 0.2912, 0.6017], ["H", "2i", 0.2518, 0.7076, 0.6188], ["H", "2i", 0.3032, 0.2599, 0.2028], ["H", "2i", 0.3771, 0.4807, 0.882], ["H", "2i", 0.4172, 0.8312, 0.4137], ["H", "2i", 0.4448, 0.4921, 0.6156], ["H", "2i", 0.4526, 0.6742, 0.84], ["H", "2i", 0.4689, 0.8815, 0.565], ["Pt", "1a", 0, 0, 0], ["C", "2i", 0.1476, 0.3081, 0.3931], ["C", "2i", 0.1533, 0.5734, 0.1397], ["C", "2i", 0.1653, 0.366, 0.2182], ["C", "2i", 0.2823, 0.344, 0.479], ["C", "2i", 0.3241, 0.6132, 0.1278], ["C", "2i", 0.4105, 0.6226, 0.6407], ["C", "2i", 0.4723, 0.5463, 0.8156], ["C", "2i", 0.5014, 0.241, 0.4694], ["O", "2i", 0.1826, 0.2824, 0.9028], ["O", "2i", 0.4098, 0.8789, 0.0408], ["Cl", "2i", 0.0181, 0.0072, 0.7513]], "relaxed_in": "r²SCAN+rVV10", "starting_structure": "a measured one from the Crystallography Open Database"}, "values": {"sites": {"N1": {"Vzz_1e21_V_per_m2": 8.11, "asymmetry": 0.14, "isotope": "14N", "quadrupole_coupling_size_MHz": 4.01, "highest_NQR_line_MHz": 3.14}, "N2": {"Vzz_1e21_V_per_m2": 4.12, "asymmetry": 0.89, "isotope": "14N", "quadrupole_coupling_size_MHz": 2.03, "highest_NQR_line_MHz": 1.98}, "H1": {"Vzz_1e21_V_per_m2": 2.74, "asymmetry": 0.03, "isotope": "2H", "quadrupole_coupling_size_MHz": 0.189, "highest_NQR_line_MHz": 0.143}, "H2": {"Vzz_1e21_V_per_m2": 2.75, "asymmetry": 0.03, "isotope": "2H", "quadrupole_coupling_size_MHz": 0.19, "highest_NQR_line_MHz": 0.144}, "H3": {"Vzz_1e21_V_per_m2": 2.75, "asymmetry": 0.02, "isotope": "2H", "quadrupole_coupling_size_MHz": 0.19, "highest_NQR_line_MHz": 0.143}, "H4": {"Vzz_1e21_V_per_m2": 2.66, "asymmetry": 0.02, "isotope": "2H", "quadrupole_coupling_size_MHz": 0.184, "highest_NQR_line_MHz": 0.139}, "H5": {"Vzz_1e21_V_per_m2": 2.48, "asymmetry": 0.26, "isotope": "2H", "quadrupole_coupling_size_MHz": 0.171, "highest_NQR_line_MHz": 0.14}, "H6": {"Vzz_1e21_V_per_m2": 2.71, "asymmetry": 0.03, "isotope": "2H", "quadrupole_coupling_size_MHz": 0.188, "highest_NQR_line_MHz": 0.142}, "H7": {"Vzz_1e21_V_per_m2": 2.73, "asymmetry": 0.03, "isotope": "2H", "quadrupole_coupling_size_MHz": 0.188, "highest_NQR_line_MHz": 0.143}, "H8": {"Vzz_1e21_V_per_m2": 2.74, "asymmetry": 0.04, "isotope": "2H", "quadrupole_coupling_size_MHz": 0.189, "highest_NQR_line_MHz": 0.144}, "H9": {"Vzz_1e21_V_per_m2": 2.71, "asymmetry": 0.04, "isotope": "2H", "quadrupole_coupling_size_MHz": 0.187, "highest_NQR_line_MHz": 0.142}, "H10": {"Vzz_1e21_V_per_m2": 2.7, "asymmetry": 0.02, "isotope": "2H", "quadrupole_coupling_size_MHz": 0.187, "highest_NQR_line_MHz": 0.141}, "H11": {"Vzz_1e21_V_per_m2": 2.75, "asymmetry": 0.03, "isotope": "2H", "quadrupole_coupling_size_MHz": 0.19, "highest_NQR_line_MHz": 0.144}, "H12": {"Vzz_1e21_V_per_m2": 2.72, "asymmetry": 0.02, "isotope": "2H", "quadrupole_coupling_size_MHz": 0.188, "highest_NQR_line_MHz": 0.142}, "H13": {"Vzz_1e21_V_per_m2": 2.73, "asymmetry": 0.02, "isotope": "2H", "quadrupole_coupling_size_MHz": 0.189, "highest_NQR_line_MHz": 0.143}, "Pt": {"Vzz_1e21_V_per_m2": null}, "C1": {"Vzz_1e21_V_per_m2": 1.23, "asymmetry": 0.55}, "C2": {"Vzz_1e21_V_per_m2": -2.48, "asymmetry": 0.97}, "C3": {"Vzz_1e21_V_per_m2": 1.34, "asymmetry": 0.65}, "C4": {"Vzz_1e21_V_per_m2": -0.66, "asymmetry": 0.77}, "C5": {"Vzz_1e21_V_per_m2": -1.43, "asymmetry": 0.28}, "C6": {"Vzz_1e21_V_per_m2": 0.93, "asymmetry": 0.72}, "C7": {"Vzz_1e21_V_per_m2": 1.19, "asymmetry": 0.81}, "C8": {"Vzz_1e21_V_per_m2": -0.57, "asymmetry": 0.75}, "O1": {"Vzz_1e21_V_per_m2": 22.4, "asymmetry": 0.65, "isotope": "17O", "quadrupole_coupling_size_MHz": 13.9, "highest_NQR_line_MHz": 3.89}, "O2": {"Vzz_1e21_V_per_m2": 20.8, "asymmetry": 0.51, "isotope": "17O", "quadrupole_coupling_size_MHz": 12.9, "highest_NQR_line_MHz": 3.7}, "Cl": {"Vzz_1e21_V_per_m2": 29.1, "asymmetry": 0.01, "Vzz_axis": "towards a neighbouring Pt", "isotope": "35Cl", "quadrupole_coupling_size_MHz": 57.5, "highest_NQR_line_MHz": 28.7}}}, "ground_state": {"method": "r²SCAN+rVV10", "program": "dft", "energy_above_hull_meV_per_atom": 294, "magnetic_order": "none"}, "notes_on_the_results": {"notes": ["In 10²¹ V/m², Vzz comes out as +27.9 (asymmetry 0.45) at Pt. That isn't given as a value, since it's what is left of large parts that cancel, on which our codes have disagreed.", "By Löwdin's projections, Cl's p orbital along the axis of Vzz holds 1.50 electrons, and the two across it 1.98 each on average. These counts move charge from anions to cations, so they compare only between sites with like neighbours, and to about 0.03 electron. In our tests such counts followed large changes of a gradient, but not always those of about 10%.", "Where the asymmetry is near 1, Vzz's sign and axis say little.", "The remaining notes are on the crystal's structure and ground state.", "In our tests on crystals of molecules, so narrow a gap in r²SCAN+rVV10 was typically 25 to 40% narrower than HSE06's."]}, "run_times": {"this_property": ["r²SCAN+rVV10 single point with electric field gradients (53 atoms, 80 k-points): 19 s on 16 vCPUs (AMD EPYC).", "r²SCAN+rVV10 single point (53 atoms, 80 k-points): 44 s on 16 vCPUs (AMD EPYC).", "Together these used 17 vCPU-minutes."]}}